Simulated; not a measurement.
{"fragment": "CHCHCHC", "formula": "C4H3", "face": "C49-TiSi₂(021)", "about": "Part of a network of reactions for the thermal atomic layer deposition of TiSi2 on itself. The slab was cut from the crystal at rev-vdW-DF2's lattice (a = 3.537, b = 13.585, c = 3.572 Å), and is 8.6 Å thick, with its lowest 56% of atoms held and Si outermost. In rev-vdW-DF2 it had the lowest surface energy, by only 0.1%, of 34 endings of 9 low-index faces that aren't polar, each in its smallest cell, at chemical potentials midway between those of the film's equilibria with its two neighbouring solids. In rev-vdW-DF2's tests of this slab with Cl, CO and an adatom, a finer k-mesh than the energies' moved an energy of adsorption by up to 0.010 eV (0.7%), a wider cell (where the site was the same) by 0.01 eV (0.8%), and more held layers by 0.04 eV (3.3%), where the percentages are of those energies' mean size. By rev-vdW-DF2's static energies this ending would take up more Si even at the film's Si-poor limit, so a lone fragment here binds to a face that would probably be partly covered. The solid TiSi2 of a cycle's reactions is the usual form, against which this one's static energy is -0.015 eV an atom in rev-vdW-DF2. The film is taken to be this form of the crystal, though it may grow in another, or be amorphous.", "method": "Plane-wave PAW DFT. rev-vdW-DF2 made the structures and vibrations, from starts that learned potentials proposed, and r²SCAN+rVV10, optB88-vdW and RPBE are single points on those structures. optB88-vdW is close kin to rev-vdW-DF2, so their agreement shows little, and RPBE has no dispersion, so it binds large fragments too weakly. A star marks what is adsorbed. Each fragment is alone in its cell on a clean face, where a film that grows is crowded and rough. Energies are electronic, with no zero-point energy unless they say so. The slab is Ti30Si60, with its lowest 50 atoms held, in a cell of 1.36 nm² by 25 Å, with a dipole correction. Its k-mesh is 2×2 shifted for structures and 3×3 for energies, which are extrapolated from a Gaussian smearing of 0.2 eV. Each energy had a search for lower electronic states. rev-vdW-DF2's also tested for a magnet, and the other methods have spin only where it found one. Free molecules and solids were relaxed in rev-vdW-DF2 too, in cells and meshes of their own, and each method has one cutoff for them and the slab. Atoms count as bonded within 1.22 times the sum of their covalent radii plus 0.1 Å, and hollows of different stacking aren't told apart. Wavenumbers are with the slab held still, so by the reduced mass the stretch of a bond to one of its atoms is too low, by up to about half where that atom is much the lighter.", "search": "The learned potential PET-MAD relaxed 112 starts, which were made by docking it at random sites. It then tried 64 changes to the lowest. Another learned potential relaxed 144 more starts. DFT relaxed 5 of the proposed structures.", "known_errors": ["Against 9 binding energies of H, O and small molecules on Ru, Rh and Ir, derived from measurements, the mean absolute error was 0.33 eV (29% of the mean size) in rev-vdW-DF2, 0.49 (43%) in r²SCAN+rVV10, 0.33 (29%) in optB88-vdW and 0.29 (25%) in RPBE. In rev-vdW-DF2, all of them were too strong. RPBE's error is mostly that of NH₃ and two alkanes, which it binds too weakly or not at all. In rev-vdW-DF2, 7 differences between them of over 0.2 eV (0.61 on average) were 25% off, and 100% had the right sign. So rev-vdW-DF2 missed our pass mark (0.2 eV and 25%, with differences under 50% off and 85% right in sign). Trends between faces are barely tested. No measured case had a halogen, a precursor or a large ligand, or was on Mo or a compound.", "A random 75 early fragments were searched again, about three times as hard and from another seed. In rev-vdW-DF2 that found a state over 0.1 eV lower (3% of a mean formation energy) in 6 of them, by at most 0.8 eV. The larger ones among them had had about 50 to 65 starts on PET-MAD, where later ones have 112."], "first_starts_that_became_something_else_on_PET-MAD": {"CHCHCCH*": 5, "cyclo[CCHCHCH]*": 2, "cyclo[CCH(CH)CH]*": 1, "CHCCHC* + H*": 1}, "formation_energy_eV": {"reaction": "4 CH4(g) → CHCHCHC* + 6.5 H2(g)", "rev-vdW-DF2": 4.3, "r²SCAN+rVV10": 4.93, "optB88-vdW": 4.35, "RPBE": 5.81, "range": "1.51 eV, 31% of their mean size (0.63 eV without RPBE)", "signs": "agree"}, "in_rev-vdW-DF2": {"bonded": "C to 2 Si and 2 Ti; C to 1 Ti (×2); C to 1 Si and 2 Ti", "bonds_to_the_slab_Å": {"C1–Si(s)": [1.89, 1.99], "C1–Ti(s)": [2.31, 2.38], "C2–Ti(s)": [2.33], "C4–Ti(s)": [2.44], "C6–Si(s)": [1.87], "C6–Ti(s)": [2.35, 2.54]}, "own_bonds_Å": {"C1–C2": 1.46, "C2–H3": 1.09, "C2–C4": 1.41, "C4–H5": 1.09, "C4–C6": 1.42, "C6–H7": 1.11}, "bader_charge_e": -2.67, "bader_charges_e": {"C1": -1.58, "C2": -0.13, "H3": 0.05, "C4": -0.1, "H5": 0.06, "C6": -0.98, "H7": 0.02}, "work_function_eV": {"clean": 4.95, "with_it": 4.56}, "d_band_centre_of_the_bonded_atoms_when_clean_eV": 1.01, "largest_move_of_a_slab_atom_Å": 0.43, "wavenumbers_cm-1": "195 215 285 336 417 500 526 685 693 776 789 867 1027 1088 1139 1216 1354 1387 2830 3077 3091", "poses_and_their_eV_above_it_on_the_structures_mesh": [["C to 2 Si and 2 Ti; C to 1 Ti (×2); C to 1 Si and 2 Ti", 0.0], ["C to 1 Si and 2 Ti; C to 1 Ti (×2); C to 1 Si and 1 Ti", 0.22], ["C to 1 Si and 2 Ti; C to 1 Ti; C to 1 Si; C to 2 Si and 1 Ti", 0.25], ["C to 2 Si and 2 Ti; C to 1 Si and 1 Ti", 0.28], ["C to 1 Si and 2 Ti; C to 1 Si", 0.37]], "structure_Å": "C1 0.00 0.00 0.53; C2 -0.88 -0.85 1.32; H3 -1.76 -0.46 1.84; C4 -0.56 -2.21 1.39; H5 -1.14 -2.91 2.00; C6 0.65 -2.56 0.75; H7 1.06 -3.55 1.03; Ti(s) 1.05 1.06 -1.33; Ti(s) -0.97 -1.52 -0.91; Si(s) 1.65 -1.08 0.22; Si(s) -1.20 1.37 0.03; Ti(s) 1.56 -3.75 -1.06"}, "run_times": ["a search for a fragment's poses with the learned potential PET-MAD (97 atoms): 508 s on 16 vCPUs (AMD EPYC).", "relaxations with a learned potential, and not DFT (97 atoms): 22 s on one shared H100.", "rev-vdW-DF2 relaxation of a slab, 6 runs (90 to 97 atoms): 52 to 359 s each on 16 vCPUs (AMD EPYC, Intel Xeon).", "rev-vdW-DF2 single point on a slab, with a search for lower electronic states, 3 runs (90 to 97 atoms): 31 to 283 s each on 16 vCPUs (AMD EPYC, Intel Xeon).", "r²SCAN+rVV10 single point on a slab, with a search for lower electronic states, 2 runs (90 to 97 atoms): 119 to 127 s each on 16 vCPUs (AMD EPYC).", "optB88-vdW single point on a slab, with a search for lower electronic states, 2 runs (90 to 97 atoms): 33 to 117 s each on 16 vCPUs (AMD EPYC, Intel Xeon).", "RPBE single point on a slab, with a search for lower electronic states, 2 runs (90 to 97 atoms): 44 to 75 s each on 16 vCPUs (AMD EPYC, Intel Xeon).", "rev-vdW-DF2 force constants of an adsorbate by finite differences in the DFT code, 2 runs (97 atoms): 341 to 1,096 s each on 16 vCPUs (AMD EPYC, Intel Xeon)."]}